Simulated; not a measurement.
{"formula": "BaGaAlS4", "space_group": "P4/nbm", "property": "Seebeck coefficient against doping and temperature", "of": {"carriers": "electrons"}, "method": {"name": "Boltzmann equation at a constant relaxation time, on HSE06's bands with spin–orbit coupling, as our own script fitted them to its levels and r²SCAN's", "program": "The DFT code and BoltzTraP2 26.3.1", "known_error": "In our only tests with gaps over 1 eV in r²SCAN, on three oxides and TiCoSb, whose gaps reach 2.2 eV, it fell short of all 14 measured coefficients, typically by a third."}, "notes": ["BoltzTraP2 interpolated the bands from 91 k-points that symmetry leaves distinct, and misses further points near the edges by about 2 meV.", "Each mass is that of one parabolic band with as many electrons and the same conductivity or Seebeck coefficient.", "The values without an axis are for grains of all orientations side by side.", "While one sign of carrier conducts, the coefficient depends on how the relaxation time changes with energy, and not on its length. The second set of values has scattering in proportion to the density of states, which in doped crystals missed measurements by more, nearly always falling short, and sometimes had the wrong sign.", "Doping only moves the Fermi level in the static crystal's bands, which is crude at 10²¹ per cm³. Phonon drag and polarons are left out, and whether the crystal can be so doped or so heated isn't calculated.", "The remaining notes are on the crystal's structure and ground state.", "The gap in r²SCAN+rVV10 is typically 20 to 30% too narrow, by our tests."], "caution": "Some of these results are doubtful; see the notes after them.", "values": {"net_doping_per_cm3": [1e+18, 1e+19, 1e+20, 1e+21], "seebeck_coefficient_microvolt_per_K": {"300 K": [-376, -188, -56, null], "600 K": [-467, -272, -109, null], "900 K": [-525, -329, -154, null]}, "seebeck_coefficient_with_scattering_by_density_of_states_microvolt_per_K": {"300 K": [-327, -147, -32, null], "600 K": [-416, -223, -65, null], "900 K": [-466, -270, -95, null]}, "seebeck_coefficient_by_axis_microvolt_per_K": {"a": {"300 K": [-376, -188, -56, null], "600 K": [-466, -272, -107, null], "900 K": [-524, -328, -152, null]}, "c": {"300 K": [-377, -188, -57, null], "600 K": [-468, -273, -110, null], "900 K": [-527, -332, -158, null]}}, "conductivity_over_relaxation_time_1e18_per_ohm_m_s": {"300 K": [0.071, 0.7, 6.5, null], "600 K": [0.068, 0.68, 6.4, null], "900 K": [0.065, 0.65, 6.2, null]}, "conductivity_over_relaxation_time_by_axis_1e18_per_ohm_m_s": {"a": {"300 K": [0.058, 0.58, 5.3, null], "600 K": [0.056, 0.56, 5.2, null], "900 K": [0.053, 0.53, 5.0, null]}, "c": {"300 K": [0.096, 0.95, 8.9, null], "600 K": [0.093, 0.92, 8.7, null], "900 K": [0.089, 0.89, 8.5, null]}}, "fermi_level_above_the_conduction_band_bottom_eV": {"300 K": [-0.05, 0.02, 0.18, null], "600 K": [-0.15, -0.02, 0.17, null], "900 K": [-0.28, -0.09, 0.14, null]}, "conductivity_mass_in_electron_masses": {"300 K": [0.4, 0.4, 0.43, null], "600 K": [0.41, 0.42, 0.44, null], "900 K": [0.43, 0.43, 0.46, null]}, "seebeck_mass_in_electron_masses": {"300 K": [0.4, 0.4, 0.41, null], "600 K": [0.41, 0.41, 0.43, null], "900 K": [0.43, 0.43, 0.46, null]}, "highest_power_factor_over_relaxation_time_1e10_W_per_m_K2_s": {"300 K": 2.7, "600 K": 8.6, "900 K": 17}, "doping_at_that_power_factor_per_cm3": {"300 K": 2e+19, "600 K": 5e+20, "900 K": 4e+20}, "seebeck_coefficient_at_that_power_factor_microvolt_per_K": {"300 K": -136, "600 K": -58, "900 K": -92}, "with_a_coefficient_of_at_least_100_microvolt_per_K": {"highest_power_factor_over_relaxation_time_1e10_W_per_m_K2_s": {"600 K": 7.6, "900 K": 16}, "doping_at_that_power_factor_per_cm3": {"600 K": 8e+19, "900 K": 3e+20}, "seebeck_coefficient_at_that_power_factor_microvolt_per_K": {"600 K": -121, "900 K": -101}}, "gap_of_these_bands_eV": 3.77}, "structure": {"origin_choice": 2, "cell": {"a": 7.745, "c": 5.927}, "sites": [["Ba", "2a", 0.25, 0.25, 0], ["Ga", "2d", 0.75, 0.25, 0.5], ["Al", "2c", 0.75, 0.25, 0], ["S", "8m", 0.0925, 0.9075, 0.2464]], "relaxed_in": "r²SCAN+rVV10", "starting_structure": "a calculated one, made by putting other elements into a structure from the Materials Project or the Crystallography Open Database and relaxing it with the learned potential PET-OMat"}, "ground_state": {"method": "r²SCAN+rVV10", "program": "dft", "energy_above_hull_meV_per_atom": 12, "magnetic_order": "none"}, "notes_on_the_results": {"notes": ["The bands are r²SCAN's, corrected by a fit to HSE06's own levels at 48 k-points. Near the edges the fit misses a point that is left out of it by about 8 meV, on average.", "The bands have a gap of 3.77 eV, against a gap of 3.15 eV in r²SCAN with spin–orbit coupling.", "Within 0.3 eV of their bottom, the conduction bands have minima at Z (one valley). Near the valence band's top the fit misses one of HSE06's own levels by 33 meV. Valleys with a barrier of under 15 meV between them count as one.", "A null Seebeck coefficient at one doping is where the Fermi level would lie over 0.5 eV beyond the gap, which wasn't calculated.", "The highest power factor is sought among the dopings of 10¹⁷ to 10²¹ per cm³ that give the coefficient the carriers' own sign, and leave the Fermi level within 0.5 eV of the gap. At 600 and 900 K its coefficient is under 100 μV/K in size, so the carriers' own conduction of heat would leave a poor thermoelectric."]}, "run_times": {"this_property": ["r²SCAN single point, 2 runs (14 atoms): 9 s (36 k-points) and 15 s (175 k-points) on 4 vCPUs (AMD EPYC).", "r²SCAN single point with band energies, 2 runs (14 atoms, 36 k-points): 8 s (bands at 6 k-points) and 16 s (bands at 36 k-points) on 4 vCPUs (AMD EPYC).", "r²SCAN+SOC single point with band energies, 4 runs (14 atoms, 36 k-points): from 8 s (bands at 6 k-points) to 42 s (bands at 82 k-points) on 16 vCPUs, summing to 82 s.", "Gaussian-process model of a hybrid's correction to the bands, 4 runs: 1 to 2 s each on 4 vCPUs (AMD EPYC), summing to 6 s.", "HSE06+SOC single point with band energies, 4 runs (14 atoms, 3×3×3 k-mesh, light settings): from 55 s (bands at 12 k-points) to 2.0 min (bands at 9 k-points) on 32 vCPUs, summing to 5.9 min.", "BoltzTraP2, band interpolation and Boltzmann transport (14 atoms, 13 bands, 91 irreducible k-points): 4 s on 4 vCPUs (AMD EPYC).", "BoltzTraP2, band interpolation and search for valleys (14 atoms, 13 bands, 91 irreducible k-points): 2 s on 4 vCPUs (AMD EPYC).", "Together these used 3.6 vCPU-hours."]}}